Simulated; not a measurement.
{"formula": "V2C", "space_group": "P-3m1", "property": "dilute substitutional solute", "of": {"solute": "Al"}, "method": {"name": "r²SCAN supercell, relaxed in a fixed cell and corrected for its strain", "program": "dft", "known_error": "In pure non-magnetic metals, plain r²SCAN missed 22 measured heats of solution by 0.13 eV on average and up to 0.5, 32 changes of volume by 0.6 Å³ and up to 3.8, with transition metals' the worst, and 18 bindings with a vacancy by 0.07 eV and up to 0.2, and all three heats at saturation were 0.3 to 0.7 eV too high; no compound was checked."}, "notes": ["One atom of Al took the place of one of V or C in a supercell of 72 atoms that repeats every 10.0 Å, and the atoms were relaxed in the fixed cell. Each of two unlike sites was calculated.", "The remaining notes are on the crystal's structure and ground state.", "A real form can lie above another if it is made at high pressure or temperature. DFT can also misrank two forms, as r²SCAN puts rutile above anatase, and hcp Co above bcc."], "caution": "The crystal's structure or ground state is in some doubt; see the notes after the results.", "structure": {"cell": {"a": 2.877, "c": 4.502}, "sites": [["V", "2d", "1/3", "2/3", 0.2543], ["C", "1a", 0, 0, 0]], "relaxed_in": "r²SCAN", "starting_structure": "a calculated one from the Materials Project"}, "values": {"replaces": "V", "heat_of_solution_from_its_element_eV": 0.85, "chemical_potential_of_the_replaced_atom_for_that_heat_from_its_element_eV": -0.28, "heat_of_solution_at_saturation_eV": 1.59, "change_of_volume_Å3_per_solute_atom": 1.2}, "ground_state": {"method": "r²SCAN", "program": "dft", "energy_above_hull_meV_per_atom": 12, "magnetic_order": "none"}, "notes_on_the_results": {"notes": ["Its heat of solution on V is 0.85 eV, counted from fcc Al (space group Fm-3m). That is for the growth of the host that favours the solute most, with a chemical potential, counted from the element at 0 K, of −0.28 eV for V, in equilibrium with solid V₆C₅ from the Materials Project. The heat would be 4.28 eV on C, in the growth that favours each. So those differences needn't be site preferences. The Al prefers the site of V to that of C by 4.00 eV where the host is grown poorest in V, and the site of V to that of C by 3.16 eV where it is poorest in C. At saturation the heat on V is 1.59 eV, with chemical potentials, counted from the elements at 0 K, of −0.68 eV for Al and −0.21 eV for V, in equilibrium with solid V₂AlC from the Materials Project and solid V₁₂Al₃C₈ from the Materials Project. The higher the heat at saturation, the less dissolves.", "With the Al on V, relaxing moves the nearest atoms: 3 C by 0.05 Å outwards. The Al ends 0.09 Å off the site, and as nearest neighbours has 3 C at 2.12 Å. By the cell's stress and the host's bulk modulus, each atom of Al would swell the crystal by 1.2 Å³, or 12% of a mean atom's volume. This state has no moments, and no run started with one on the solute.", "On C the Al would change the volume by +9.7 Å³, and has 6 V at 2.31 Å.", "No site between the atoms was calculated. Each cell was relaxed again after the Al had been pushed 0.3 Å off its place, so that no symmetry could hold it. That gained no more than 0.02 eV. A lower form may still have been missed. Zero-point motion and the entropy of vibrations are left out.", "The remaining notes are on the crystal's structure and ground state.", "The crystal lies 12 meV per atom above another structure of this formula, one built by analogy with a form of Nb₂C, in space group Pnma."]}, "run_times": {"this_property": ["Choice of a supercell: 6 s on 16 vCPUs (AMD EPYC).", "r²SCAN single point (3 atoms, 5,184 k-points): 12 s on 4 vCPUs (AMD EPYC).", "r²SCAN single point, 2 runs (3 atoms, 5,184 k-points): 14 to 15 s each on 4 vCPUs (AMD EPYC).", "r²SCAN single point, 4 runs (72 atoms): from 36 s (25 k-points, spin-polarised) to 2.2 min (6×6×6 k-mesh) on 16 vCPUs (AMD EPYC), summing to 5.0 min.", "r²SCAN relaxation in a fixed cell, 6 runs (72 atoms, 25 k-points): from 20 s (4 steps) to 2.2 min (7 steps) on 16 vCPUs (AMD EPYC), summing to 6.2 min.", "Together these used 3.1 vCPU-hours.", "Its runs, timed or not, include those on the perfect crystal, but not any shared ones behind its elements' energies and its competing phases."]}}